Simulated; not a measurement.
{"formula": "SrLa2Al2O7", "space_group": "I4/mmm", "property": "effective masses", "method": {"name": "r²SCAN without spin–orbit coupling or phonons, as the bare bands' conductivity masses, averaged over each edge's carriers at 300 K", "program": "The DFT code and BoltzTraP2 26.3.1", "known_error": "In our tests against HSE06 with spin–orbit coupling, r²SCAN's mean masses were 8% off for the electrons of 12 semiconductors and 13% off for the holes of nine, which were mostly too light."}, "notes": ["A carrier's mass is the harmonic mean over directions.", "The distance to the next band is the least at one k-point, among the states within 0.1 eV of the edge.", "Coordinates of k are in the reciprocal axes of the conventional cell.", "The remaining notes are on the crystal's structure and ground state.", "The gap in r²SCAN is typically 20 to 30% too narrow, by our tests."], "caution": "Some of these results are doubtful; see the notes after them.", "values": {"electron_mass_mₑ": 0.94, "electron_masses_by_direction_mₑ": {"in the ab plane": 0.72, "along c": 2.3}, "electron_density_of_states_mass_mₑ": 0.96, "effective_density_of_conduction_states_at_300_K_per_cm3": 2.4e+19, "conduction_bottom_at": "zone-boundary point k = (0, 0, 1)", "distance_to_the_next_conduction_band_eV": 1.62, "hole_mass_mₑ": 1.8, "hole_masses_by_direction_mₑ": {"in the ab plane": 1.2, "along c": 43}, "hole_density_of_states_mass_mₑ": 3.6, "effective_density_of_valence_states_at_300_K_per_cm3": 1.7e+20, "valence_top_at": "zone-boundary point k = (0.5, 0.5, 0.5)", "distance_to_the_next_valence_band_eV": 0.0}, "structure": {"cell": {"a": 3.751, "c": 20.582}, "sites": [["Sr", "2a", 0, 0, 0], ["La", "4e", 0, 0, 0.1801], ["Al", "4e", 0, 0, 0.4107], ["O", "2b", 0, 0, 0.5], ["O", "4e", 0, 0, 0.2992], ["O", "8g", 0, 0.5, 0.099]], "relaxed_in": "r²SCAN", "starting_structure": "a calculated one from the Materials Project"}, "ground_state": {"method": "r²SCAN", "program": "dft", "energy_above_hull_meV_per_atom": 8, "magnetic_order": "none"}, "notes_on_the_results": {"notes": ["HSE06 puts the valence top at zone-boundary point k = (0.5, 0.5, 0), so the holes' masses may differ from these."]}, "run_times": {"this_property": ["r²SCAN single point with band energies (12 atoms, 72 k-points, bands at 51 k-points): 7 s on 4 vCPUs (AMD EPYC).", "r²SCAN single point with band energies, 4 runs (12 atoms, 72 k-points): from 7 s (bands at 252 k-points) to 9 s (bands at 320 k-points) on 16 vCPUs (AMD EPYC), summing to 33 s.", "BoltzTraP2, band interpolation and Boltzmann transport (12 atoms, 6 bands, 531 irreducible k-points): 9 s on 4 vCPUs (Intel Xeon).", "Together these used 9.9 vCPU-minutes."]}}